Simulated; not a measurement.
{"formula": "Cu2CdSnTe3S", "space_group": "Cm", "property": "quasiparticle band gap", "method": {"name": "G₀W₀ from HSE06 with the DFT code's correction for the incomplete basis, without phonons or spin–orbit coupling, but for the values that name the coupling", "program": "The DFT code, with the basis correction from", "known_error": "In our tests on 40 compounds of Cu, G₀W₀ from HSE06 with the basis correction and the self-energy's diagonal alone missed 27 measured band gaps by 0.2 eV on average (by 5% in the median) and by 0.9 at worst, and was too wide in 20 and too narrow in 7. It lay from 0.15 eV above to 0.96 eV above the 13 measured optical gaps, which excitons can lower, and differed from them by 14% in the median. Spin–orbit coupling was included in 1 of those tests."}, "notes": ["For the gap with spin–orbit coupling, each band edge is moved as the coupling moves it in r²SCAN.", "Coordinates of k are in the reciprocal axes of the conventional cell.", "The remaining notes are on the crystal's structure and ground state.", "The ground state's two gaps alone don't show whether spin–orbit coupling has inverted the bands."], "caution": "Some of these results are doubtful; see the notes after them.", "structure": {"cell": {"a": 8.544, "b": 8.569, "c": 7.3, "beta": 125.2}, "sites": [["Cu", "4b", 0, 0.2241, 0], ["Cd", "2a", 0.4687, 0, 0.4588], ["Sn", "2a", 0.0053, 0, 0.4693], ["Te", "2a", 0.6062, 0, 0.1873], ["Te", "4b", 0.1336, 0.25, 0.763], ["S", "2a", 0.101, 0, 0.2046]], "relaxed_in": "r²SCAN+rVV10", "starting_structure": "a calculated one from the Open Quantum Materials Database"}, "values": {"band_gap_eV": 0.93, "gap_type": "direct, or nearly so", "valence_top_at": "Γ", "conduction_bottom_at": "Γ", "least_direct_gap_eV": 0.93, "numerical_error_eV": 0.25, "quasiparticle_weight_at_valence_top": 0.75, "quasiparticle_weight_at_conduction_bottom": 0.78, "gap_between_the_same_states_in_HSE06_eV": 0.74, "gap_between_the_same_states_with_bare_exchange_eV": 6.3, "band_gap_with_spin_orbit_eV": 0.87, "valence_top_with_spin_orbit_at": "near k = (0, 0.04, 0)", "conduction_bottom_with_spin_orbit_at": "near k = (0, 0.04, 0)", "least_direct_gap_with_spin_orbit_eV": 0.87}, "ground_state": {"method": "r²SCAN+rVV10", "program": "dft", "energy_above_hull_meV_per_atom": 32, "band_gap_eV": 0.18, "band_gap_with_spin_orbit_eV": 0.1, "magnetic_order": "none"}, "notes_on_the_results": {"notes": ["Other k-points, in another valley or along a flat band, lie so near an edge in energy that whether the gap is direct is too close to tell. Taken at face value, the conduction band is 0.05 eV higher at the zone-boundary point k = (1, 0, −0.5) than at Γ.", "In r²SCAN+rVV10 the conduction-band bottom is at the zone-boundary point k = (1, 0, −0.5), where G₀W₀'s band is too near its own bottom to tell which is lower.", "On 64 k-points, with the screening and the empty bands cut off at 100 eV, G₀W₀'s gap is an unconverged 0.69 eV between the final edge states. Extrapolating the mesh, from 32 and 64 points, changes that by +0.04 eV. The DFT code's own correction for the incomplete basis, taken from two further runs on that finer mesh, one without it and one with it and with the program's own choice of bands and screening cutoff, changes it by +0.20 eV. The numerical error is about ±0.25 eV, mostly from the basis. The basis's share of that error isn't measured for this crystal, but is taken as 40% of the correction, and at least 0.25 eV.", "The compact d levels of Cu converge very slowly with the basis in GW, so where they form a band edge, the gap rests on the DFT code's correction for that basis, and may be off by a few tenths of an eV.", "With the coupling, r²SCAN's least direct gap is 0.17 eV. Its bands are taken not to be inverted, since the states on the gap's two sides don't exchange their weights on the elements.", "As is usual, this G₀W₀ takes only the self-energy's diagonal, and linearises the quasiparticle equation. The weights Z are from the runs without the basis correction.", "The DFT code gives the quasiparticle levels and their correction for the basis, and our own scripts extrapolate them in k-points and interpolate them onto a denser mesh of k-points."]}, "run_times": {"this_property": ["G₀W₀@HSE06 quasiparticle energies with their ground state (8 atoms, 32 k-points, 559 bands, 100 eV screening cutoff): 55 s on 16 vCPUs (AMD EPYC).", "G₀W₀@HSE06 quasiparticle energies with their ground state (8 atoms, 4×4×4 k-mesh, 559 bands, 100 eV screening cutoff): 1.9 min on 60 vCPUs (Intel Xeon).", "r²SCAN+rVV10 single point with band energies, 2 runs (8 atoms, 5×5×5 k-mesh): 12 s (bands at 3 k-points) and 37 s (bands at 22 k-points) on 4 vCPUs (Intel Xeon).", "G₀W₀@HSE06 quasiparticle energies without the basis correction, with their ground state (8 atoms, 4×4×4 k-mesh, 559 bands, 100 eV screening cutoff): 43 min on 4 vCPUs (Intel Xeon).", "G₀W₀@HSE06 quasiparticle energies with the basis correction, with their ground state (8 atoms, 4×4×4 k-mesh, 350 bands, 100 eV screening cutoff): 31 min on 4 vCPUs (Intel Xeon).", "r²SCAN single point, 2 runs (8 atoms): 8 s (45 k-points) and 16 s (180 k-points) on 4 vCPUs (AMD EPYC).", "r²SCAN single point with band energies (8 atoms, 5×5×5 k-mesh, bands at 172 k-points): 20 s on 16 vCPUs (AMD EPYC).", "r²SCAN single point with band energies, 2 runs (8 atoms, 5×5×5 k-mesh): 13 s (bands at 10 k-points) and 15 s (bands at 15 k-points) on 4 vCPUs (AMD EPYC).", "r²SCAN+SOC single point with band energies (8 atoms, 75 k-points, with a search for the band edges over many further k-points): 44 s on 4 vCPUs (AMD EPYC 9R45).", "r²SCAN+SOC single point with band energies (8 atoms, 75 k-points, bands at 8 k-points): 16 s on 16 vCPUs (AMD EPYC).", "r²SCAN single point with band energies, 2 runs (8 atoms): 16 s (75 k-points, bands at 8 k-points) and 28 s (5×5×5 k-mesh, bands at 3 k-points) on 4 vCPUs (Intel Xeon 6975P-C).", "Together these used 7.5 vCPU-hours."]}}